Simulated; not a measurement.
{"molecule": "OsI2", "what": "The cross section and rate for the ionisation of osmium diiodide by electrons, with its polarisability, in the gas", "formula": "I2Os", "about": "Each species is calculated as one molecule in vacuum, in its lowest form found. Molecules are chosen to fill series, and some have never been made.", "series": ["The ions of MI2, in the gas", "The ions of OsX2, in the gas", "The ions of OsIₙ, in the gas"], "method": {"structure": "The lowest form found of the neutral, a quintet, from starts that the learned potential OrbMol-v2 proposed. It was relaxed in ωB97X-D3(BJ), in PySCF.", "cross_section": "The binary-encounter-Bethe (BEB) model of Kim and Rudd (Phys. Rev. A 50, 3954), a formula with no fitted constant, on the binding and kinetic energies of Hartree–Fock orbitals from PySCF 2.15.1. Those are in def2-TZVP. The level with the largest share (96%) of the orbital that ωB97X-D3(BJ)'s ion lacks is moved to ωB97M-V's vertical ionisation energy, as is any that lies above that, and the others keep Hartree–Fock's energies, which are often too deep. The rates depend strongly on those levels, so they're rougher than the peak. It's the total over all the ions that a collision gives, but leaves out excitation followed by autoionisation. Orbitals of like energies are listed together. Atoms beyond Ne have that basis uncontracted, and SBKJC core potentials, after Huo and Kim (Chem. Phys. Lett. 319, 576). Ionisation from those cores is left out.", "on_G₀W₀'s_levels": "The same sum, on ωB97X-D3(BJ)'s orbitals in that basis, with their binding energies from PySCF's G₀W₀ (density-fitted, by analytic continuation), and with no level moved. Each estimates a band of the photoelectron spectrum, without spin–orbit coupling, though beyond about 20 eV a real band often breaks up into satellites. Levels that DFT puts deeper than 40 eV only keep DFT's energies, and are marked so. A level's make-up is Löwdin's, in the free atoms' orbitals. Each spin has levels of its own, which only roughly stand for the ion's multiplets.", "dipole_and_polarisability": "ωB97M-V without its VV10 term, in PySCF, with all electrons in x2c-TZVPPall and diffuse functions. The polarisability is the electronic part alone, from the dipole in small static fields."}, "checks_against_measurements": ["On 1 measured peak cross section of a transition metal's compound, BEB on Hartree–Fock's levels is off by 0.30 Å² (2.0%), but that is too few to judge. BEB on G₀W₀'s levels is off by 9.7%.", "The rates, and the cross sections away from the peak, aren't checked.", "On 23 measured first photoelectron bands of transition metals' compounds (mostly closed shells), G₀W₀ is off by a mean of 0.25 eV (2.6%) and at most 0.7 eV, which passes the limit of 5% that was set beforehand. Their deeper levels aren't checked.", "On 16 measured polarisabilities (of hydrides, halides, three metallocenes and OsO4), ωB97M-V is off by a mean of 0.31 Å³ (3.6%), which passes the limit of 6% that was set beforehand, as do its trends. It had no case like this one, so this counts as unchecked."], "doubts": ["Some of these results are doubtful; see the notes after them."], "vertical_ionisation_energy_eV": {"ωB97M-V": 8.98, "PBE0-D3(BJ)": 8.41, "r²SCAN-D4": 8.29, "B2GP-PLYP-D3(BJ)": 8.54, "CCSD(T)": 8.6}, "Hartree–Fock_orbitals_[binding_eV,kinetic_eV,electrons]": [[9.7, 31.4, 1, "moved to the ionisation energy"], [9.9, 20.0, 2], [10.4, 12.5, 2], [10.9, 13.4, 4], [11.1, 16.4, 2], [12.2, 26.3, 1], [14.0, 24.6, 1], [15.4, 36.2, 1], [15.5, 57.8, 2], [16.1, 50.8, 2], [24.2, 11.2, 2], [24.9, 11.5, 2], [60.5, 57.7, 2], [61.9, 57.1, 1], [68.5, 56.1, 3], [107.2, 43.3, 1], [112.5, 42.1, 1]], "BEB_cross_section_Å²": {"10 eV": 0.112, "12 eV": 1.43, "15 eV": 4.2, "20 eV": 8.04, "30 eV": 12.3, "50 eV": 14.9, "70 eV": 14.8, "100 eV": 13.7, "200 eV": 10.3, "500 eV": 5.78, "1000 eV": 3.45}, "its_peak": {"eV": 58, "Å²": 15.0}, "BEB_rate_coefficient_for_Maxwellian_electrons_m³_per_s": {"kT = 2 eV": {"value": 6.9e-16, "with_the_methods'_highest_and_lowest_ionisation_energies": [6.9e-16, 7.6e-16]}, "kT = 3 eV": {"value": 5.2e-15, "with_the_methods'_highest_and_lowest_ionisation_energies": [5.2e-15, 5.5e-15]}, "kT = 5 eV": {"value": 3e-14, "with_the_methods'_highest_and_lowest_ionisation_energies": [3e-14, 3.1e-14]}, "kT = 10 eV": {"value": 1.3e-13, "with_the_methods'_highest_and_lowest_ionisation_energies": [1.3e-13, 1.3e-13]}}, "on_G₀W₀'s_levels": {"G₀W₀_levels_[binding_eV,kinetic_eV,electrons,make-up]": [[8.7, 33.2, 1, "51% Os 5d, 41% Os 6s"], [9.2, 26.6, 2, "80% I 5p, 20% Os 5d"], [9.9, 12.8, 2, "98% I 5p"], [10.5, 13.0, 2, "99% I 5p"], [10.7, 17.2, 4, "86% I 5p"], [10.7, 32.6, 1, "43% Os 6s, 43% Os 5d"], [12.1, 56.0, 2, "100% Os 5d"], [12.7, 42.4, 2, "80% Os 5d, 20% I 5p"], [12.8, 23.0, 1, "59% I 5p, 26% Os 5d"], [13.5, 27.8, 1, "49% I 5p, 37% Os 5d"], [20.9, 11.4, 2, "99% I 5s"], [21.5, 11.4, 2, "83% I 5s"], [56.4, 57.4, 3, "100% Os 5p", "DFT's"], [59.5, 56.7, 3, "100% Os 5p", "DFT's"], [97.5, 43.8, 1, "99% Os 5s", "DFT's"], [99.8, 43.4, 1, "99% Os 5s", "DFT's"]], "BEB_cross_section_Å²": {"10 eV": 0.28, "12 eV": 2.04, "15 eV": 5.36, "20 eV": 9.64, "30 eV": 14.4, "50 eV": 17.0, "70 eV": 16.9, "100 eV": 15.6, "200 eV": 11.6, "500 eV": 6.49, "1000 eV": 3.86}, "its_peak": {"eV": 56, "Å²": 17.1}, "BEB_rate_coefficient_for_Maxwellian_electrons_m³_per_s": {"kT = 2 eV": 9.5e-16, "kT = 3 eV": 6.7e-15, "kT = 5 eV": 3.6e-14, "kT = 10 eV": 1.6e-13}, "agreement": "Its first level, at 8.70 eV, is 4% below ωB97M-V's vertical ionisation energy without its spin–orbit shift. Its peak is 14% above that on Hartree–Fock's levels, and its rate at kT = 3 eV is 30% above theirs."}, "in_ωB97M-V": {"dipole_moment_D": 0.0, "mean_polarisability_Å³": 17.7}, "atoms_in_ωB97X-D3(BJ)_Å": "Os 0.000 0.000 0.000; I -1.161 1.414 1.725; I 1.161 -1.415 -1.724", "notes_on_the_results": {"doubts": ["ωB97M-V is 0.38 eV from CCSD(T) for the vertical ionisation energy, so the main value is unsure."]}, "run_times": ["ωB97X-D3(BJ) relaxations of a neutral species, with its vibrations, and its single points in four functionals and with spin–orbit coupling, and its ions at that structure, its Hartree–Fock orbitals and its dipole in small fields, in PySCF (3 atoms): 866 s on 8 vCPUs (Intel Xeon).", "ωB97X-D3(BJ) single points of a neutral and its cation, with the neutral's Hartree–Fock orbitals and G0W0 levels, in PySCF (3 atoms): 83 s on 4 vCPUs (AMD EPYC)."]}